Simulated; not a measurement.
{"material": "amorphous Nb₀.₉Zr₀.₁O₂.₄₅ on 4H-SiC", "family": "amorphous insulators on GaN and silicon carbide", "design": {"channel": "4H-SiC", "host": "Nb", "guest": "Zr", "share": 0.1, "nitrogen": 0}, "what": "one cell of amorphous Nb₀.₉Zr₀.₁O₂.₄₅", "formula": "Nb26Zr3O71", "method": "Quenched from the melt with the learned potential PET-MAD, which also gave the vibrations, and relaxed with its cell in r²SCAN (our DFT code). The gap with vibrations is from one snapshot, so its difference from the gap at rest is noisy. A gap is at Γ. It passes over one filled level for every 20 anions, and up to as many empty ones that are spread over fewer than ten atoms. Our DFT code is version 0.2.0, and VASP is version 6.6.1, in our patched build r10. PET-MAD gives forces in two ways, as the gradient of its energy and by a quicker direct prediction, which needn't agree with it. This cell was quenched with the gradient, and the glasses in the method's own check against measurements with the direct forces. The optical permittivity is from r²SCAN in VASP.", "check_against_measurements": {"summary": "Barriers for holes were compared with 18 photoemission values from three groups, mostly of simple oxides on GaN. A change of insulator within one group's values was 0.63 eV off, against 1.03 eV for predicting no change, but among the metal oxides alone it was hardly better than predicting no change. Barriers for electrons failed the same check (1.6 eV off, no better than no change), and oxynitrides, the interface's own dipole and the other properties are unchecked.", "properties": {"barrier for holes": {"bar": "missed, with an error in a change of 0.63 eV, where 0.5 was allowed and predicting no change gives 1.03", "least_change_taken_as_resolved": "0.65 eV"}}, "failed": {"barrier for electrons": "an error in a change of 1.63 eV, against a bar of 0.50 and 1.60 for predicting no change"}}, "known_limit": "Against 12 measured cases on GaN and SiC, ten of this method's conduction edges were within about 0.8 eV, as often high as low. MgO's was about 3 eV too low, and that of an oxide of Al and Ti 1.5 eV too high. So a change in the barrier for electrons between insulators was no better than predicting none.", "caveats": ["By our own rule, a cell is partly crystallised if its cations' strongest Bragg peak is over half a perfect crystal's. Glassy ones have 0.15 to 0.4 of it, and some lie between.", "The hybrid's gaps of these glasses can miss those of real films by about 2 eV either way. Silica's is 9.9 eV against a measured 8.9 (Afanas'ev and Stesmans, 2000), and MgO's barriers on GaN are 2.3 eV for holes and 0.1 for electrons, against a measured 1.2 and 2.8 (Supardan and colleagues, 2019)."], "quench_ps": 13.8, "partly_crystallised": false, "density_g_cm3": 4.045, "optical_permittivity_zz": 4.293, "gap_ev": {"r2scan": 3.324, "hse06": 4.338, "dielectric_dependent_pbe0": 4.95, "dielectric_dependent_pbe0_with_vibrations": 4.713}, "cations": {"Nb": {"anions_around": 5.385, "median_bond_angstrom": 1.948}, "Zr": {"anions_around": 6.0, "median_bond_angstrom": 2.103}}, "largest_force_left_ev_angstrom": 0.043, "structure_from_learned_potential": {"lattice_angstrom": [[11.669, 0.0, 0.0], [0.0, 11.669, 0.0], [0.0, 0.0, 11.669]], "sites_fractional": [["Nb", 0.6854, 0.2815, 0.8555], ["O", 0.324, 0.6651, 0.9304], ["O", 0.3805, 0.2951, 0.6653], ["O", 0.4295, 0.7341, 0.761], ["Nb", 0.7594, 0.9988, 0.8456], ["Nb", 0.5891, 0.4566, 0.0994], ["Zr", 0.2582, 0.2502, 0.1876], ["Nb", 0.0686, 0.6689, 0.5785], ["O", 0.8937, 0.0426, 0.9488], ["O", 0.1913, 0.0305, 0.5642], ["O", 0.8798, 0.219, 0.1076], ["Nb", 0.2797, 0.5115, 0.0093], ["O", 0.0146, 0.0355, 0.2439], ["O", 0.0837, 0.0037, 0.032], ["O", 0.8534, 0.8537, 0.8579], ["Zr", 0.7692, 0.7451, 0.9941], ["Nb", 0.1506, 0.9627, 0.2181], ["O", 0.1879, 0.6463, 0.7127], ["Nb", 0.4851, 0.634, 0.8676], ["O", 0.6941, 0.3019, 0.3434], ["O", 0.8704, 0.199, 0.3351], ["O", 0.7384, 0.5665, 0.7021], ["O", 0.2768, 0.4299, 0.1392], ["O", 0.8344, 0.3025, 0.5741], ["O", 0.9976, 0.2388, 0.8827], ["Nb", 0.5054, 0.1449, 0.03], ["O", 0.4025, 0.868, 0.468], ["O", 0.5502, 0.8787, 0.2865], ["Nb", 0.0457, 0.0081, 0.6137], ["Nb", 0.0503, 0.6771, 0.1332], ["Nb", 0.1403, 0.4617, 0.3744], ["O", 0.5628, 0.3536, 0.95], ["O", 0.7813, 0.0308, 0.2121], ["O", 0.2773, 0.8705, 0.6833], ["Nb", 0.425, 0.3361, 0.8147], ["Nb", 0.7454, 0.2101, 0.2165], ["O", 0.8923, 0.8405, 0.3321], ["Nb", 0.5055, 0.2808, 0.5554], ["O", 0.5222, 0.4676, 0.2496], ["O", 0.484, 0.9948, 0.0548], ["Nb", 0.6795, 0.0033, 0.5945], ["O", 0.1459, 0.7993, 0.1682], ["O", 0.0651, 0.8433, 0.5849], ["O", 0.8043, 0.3834, 0.8471], ["O", 0.481, 0.4941, 0.7902], ["O", 0.9764, 0.4206, 0.7197], ["Nb", 0.4655, 0.4839, 0.3994], ["O", 0.0392, 0.9789, 0.7797], ["O", 0.4179, 0.2446, 0.1201], ["O", 0.2154, 0.7201, 0.4968], ["O", 0.7935, 0.1714, 0.7833], ["O", 0.8533, 0.609, 0.921], ["Nb", 0.0089, 0.9053, 0.9181], ["O", 0.7951, 0.5051, 0.3851], ["O", 0.5848, 0.2967, 0.7343], ["Nb", 0.8408, 0.3403, 0.4223], ["Nb", 0.8641, 0.5454, 0.7766], ["O", 0.1144, 0.5206, 0.5239], ["O", 0.129, 0.5817, 0.0275], ["O", 0.6904, 0.9176, 0.9746], ["O", 0.4889, 0.6449, 0.4166], ["O", 0.5557, 0.4338, 0.5317], ["O", 0.1286, 0.2349, 0.0815], ["O", 0.1877, 0.9191, 0.3645], ["O", 0.1956, 0.3148, 0.3299], ["O", 0.6827, 0.5714, 0.0827], ["Nb", 0.2516, 0.8717, 0.515], ["O", 0.1151, 0.5721, 0.2639], ["Nb", 0.8792, 0.992, 0.3465], ["Nb", 0.5495, 0.7972, 0.4204], ["O", 0.6595, 0.1431, 0.9484], ["Nb", 0.9973, 0.161, 0.0217], ["O", 0.4229, 0.1922, 0.8882], ["Nb", 0.2593, 0.7558, 0.7915], ["O", 0.3115, 0.4937, 0.4044], ["O", 0.2607, 0.0737, 0.198], ["O", 0.6193, 0.7006, 0.9088], ["Zr", 0.6414, 0.9409, 0.147], ["O", 0.9586, 0.7793, 0.0364], ["O", 0.9491, 0.6669, 0.4635], ["O", 0.8196, 0.9822, 0.6724], ["O", 0.724, 0.7932, 0.1499], ["O", 0.9676, 0.0332, 0.4771], ["O", 0.9665, 0.6539, 0.6995], ["O", 0.1458, 0.8161, 0.8929], ["O", 0.6069, 0.13, 0.173], ["O", 0.746, 0.0087, 0.4441], ["O", 0.0239, 0.1758, 0.6548], ["Nb", 0.9297, 0.272, 0.7318], ["O", 0.9082, 0.6361, 0.2061], ["O", 0.9898, 0.3926, 0.3857], ["Nb", 0.8363, 0.657, 0.3529], ["O", 0.59, 0.1433, 0.5573], ["O", 0.4353, 0.2972, 0.4184], ["O", 0.4515, 0.5351, 0.0228], ["O", 0.6073, 0.8648, 0.56], ["O", 0.6975, 0.337, 0.1217], ["O", 0.6997, 0.7276, 0.3955], ["O", 0.2906, 0.4023, 0.8922], ["O", 0.6244, 0.0064, 0.7568]]}, "structure_after_r2scan": {"lattice_angstrom": [[11.912, -0.114, 0.195], [-0.114, 11.317, 0.163], [0.195, 0.163, 11.655]], "sites_fractional": [["Nb", 0.6806, 0.2822, 0.8458], ["O", 0.3216, 0.6689, 0.9315], ["O", 0.3774, 0.2855, 0.6736], ["O", 0.4301, 0.7534, 0.7688], ["Nb", 0.762, 0.9953, 0.8459], ["Nb", 0.5793, 0.4538, 0.0934], ["Zr", 0.2548, 0.2538, 0.1764], ["Nb", 0.0823, 0.6701, 0.5786], ["O", 0.8901, 0.0437, 0.9463], ["O", 0.2016, 0.0474, 0.5476], ["O", 0.8772, 0.2268, 0.1066], ["Nb", 0.2738, 0.5146, 0.0042], ["O", 0.0175, 0.04, 0.2488], ["O", 0.0738, 0.0086, 0.0288], ["O", 0.8568, 0.8479, 0.8617], ["Zr", 0.765, 0.7349, 0.9953], ["Nb", 0.1457, 0.9634, 0.2131], ["O", 0.2005, 0.6509, 0.7124], ["Nb", 0.485, 0.6375, 0.8648], ["O", 0.6981, 0.3055, 0.3392], ["O", 0.8652, 0.1939, 0.3348], ["O", 0.756, 0.5968, 0.691], ["O", 0.2808, 0.4384, 0.1409], ["O", 0.8289, 0.2958, 0.577], ["O", 0.9908, 0.2488, 0.8783], ["Nb", 0.5086, 0.1417, 0.0392], ["O", 0.4116, 0.8783, 0.4659], ["O", 0.5574, 0.8653, 0.29], ["Nb", 0.0606, 0.0166, 0.607], ["Nb", 0.0458, 0.6713, 0.1324], ["Nb", 0.1409, 0.4532, 0.3746], ["O", 0.5619, 0.3592, 0.9389], ["O", 0.7816, 0.0295, 0.218], ["O", 0.2769, 0.8833, 0.6763], ["Nb", 0.4234, 0.3341, 0.8185], ["Nb", 0.7437, 0.2104, 0.2146], ["O", 0.8934, 0.8445, 0.3377], ["Nb", 0.4997, 0.2699, 0.5612], ["O", 0.5161, 0.4635, 0.2465], ["O", 0.488, 0.9867, 0.066], ["Nb", 0.6683, 0.991, 0.6074], ["O", 0.139, 0.7971, 0.1654], ["O", 0.0768, 0.8504, 0.5771], ["O", 0.7958, 0.3906, 0.8293], ["O", 0.4754, 0.4986, 0.781], ["O", 0.9719, 0.43, 0.705], ["Nb", 0.4586, 0.4697, 0.3965], ["O", 0.0377, 0.9827, 0.7726], ["O", 0.422, 0.2498, 0.124], ["O", 0.2275, 0.7235, 0.4977], ["O", 0.7933, 0.1709, 0.7818], ["O", 0.8524, 0.6025, 0.9217], ["Nb", 0.0064, 0.9052, 0.9152], ["O", 0.8008, 0.5053, 0.3978], ["O", 0.5807, 0.2907, 0.7275], ["Nb", 0.8401, 0.3396, 0.4247], ["Nb", 0.8693, 0.5574, 0.7703], ["O", 0.1191, 0.5177, 0.5234], ["O", 0.1236, 0.573, 0.0261], ["O", 0.689, 0.9103, 0.9761], ["O", 0.4869, 0.6373, 0.4239], ["O", 0.5509, 0.426, 0.5291], ["O", 0.1226, 0.2451, 0.0747], ["O", 0.196, 0.9219, 0.3558], ["O", 0.1916, 0.3031, 0.324], ["O", 0.6743, 0.5732, 0.0796], ["Nb", 0.2623, 0.8829, 0.5056], ["O", 0.116, 0.5654, 0.264], ["Nb", 0.8763, 0.0024, 0.3572], ["Nb", 0.5535, 0.7866, 0.4296], ["O", 0.657, 0.146, 0.9525], ["Nb", 0.994, 0.1684, 0.0185], ["O", 0.4258, 0.1878, 0.8979], ["Nb", 0.2625, 0.767, 0.7905], ["O", 0.3086, 0.4862, 0.3991], ["O", 0.2568, 0.0728, 0.1725], ["O", 0.6218, 0.6953, 0.8996], ["Zr", 0.6471, 0.9344, 0.1528], ["O", 0.9588, 0.7722, 0.0353], ["O", 0.957, 0.6684, 0.4733], ["O", 0.8067, 0.9673, 0.6813], ["O", 0.734, 0.7875, 0.154], ["O", 0.9658, 0.0389, 0.4852], ["O", 0.9864, 0.6662, 0.7086], ["O", 0.1445, 0.822, 0.8909], ["O", 0.6072, 0.1243, 0.18], ["O", 0.7455, 0.0003, 0.4564], ["O", 0.0295, 0.1865, 0.6495], ["Nb", 0.9281, 0.2757, 0.7244], ["O", 0.9122, 0.6331, 0.2192], ["O", 0.9907, 0.3831, 0.3927], ["Nb", 0.8445, 0.6663, 0.368], ["O", 0.5814, 0.1303, 0.5576], ["O", 0.4288, 0.2885, 0.4247], ["O", 0.4502, 0.5377, 0.0155], ["O", 0.5967, 0.8497, 0.577], ["O", 0.6849, 0.333, 0.114], ["O", 0.704, 0.7267, 0.4115], ["O", 0.2899, 0.395, 0.8966], ["O", 0.6214, 0.0094, 0.7677]]}, "run_times": ["r²SCAN and HSE06 on the channel's crystal in our DFT code (8 atoms): 8 s on 16 vCPUs (Intel Xeon).", "melt and quench of the insulator on the channel with PET-MAD, 10 runs (273 atoms): 690 to 1,683 s each on 16 vCPUs (AMD EPYC, Intel Xeon).", "r²SCAN relaxation of the stack in our DFT code, 10 runs (369 atoms): 214 to 602 s each on 16 vCPUs (AMD EPYC, Intel Xeon).", "melt, quench and vibrations of the glass with PET-MAD, on its energy's gradient, 6 runs (100 atoms): 3,254 to 3,373 s each on 4 vCPUs (AMD EPYC).", "r²SCAN relaxation of the glass in our DFT code, 6 runs (100 atoms): 130 to 1,316 s each on 16 vCPUs (AMD EPYC, Intel Xeon).", "levels of the glass in our DFT code, once with HSE06 and twice with dielectric-dependent PBE0, 6 runs (100 atoms): 239 to 862 s each on 16 vCPUs (AMD EPYC, Intel Xeon)."]}